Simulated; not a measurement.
{"material": "amorphous SiO₂/largely crystalline HfO₂ with an oxide layer of Al", "family": "dipole layers between amorphous silica and largely crystalline hafnia", "design": {"dopant": "Al", "codopant": null, "share": 50}, "added_cations_1e14_per_cm2": {"Al": 7.26}, "method": "Learned potentials made this structure. NEP89 quenched the two films, and PET-MAD relaxed them, and then, with every mass set to 25 u, melted the middle of the stack at 5000 K, held it at 3200 K for 4.5 ps, cooled it to 1400 K in 9 ps and then to 100 K, and relaxed it. r²SCAN at 500 eV (PAW, Γ point, dipole correction) then relaxed it for up to 12 steps, towards 0.12 eV/Å. Atoms tagged 0 stayed where the potentials put them, and those tagged 2 moved as one body. The undoped stacks' and crystalline oxides' values were calculated beforehand in the DFT code, with the same PAW files. A threshold shift is the vacuum step of a blank, which is the same stack with a layer of HfO₂, less this stack's.", "check_against_measurements": "This method missed its check: for six elements, differences between mean shifts were 0.32 V off, where 0.25 was allowed and predicting no change gives 0.44. That supports a large change's direction, and not its size. The other quantities are unchecked. Measured with Al alone, in other stacks: +40 mV for each 10¹⁴/cm² (Suarez-Segovia et al., IEEE Electron Device Letters), and +0.12 V for 0.56 nm of its oxide (Zheng et al., IEEE Transactions on Electron Devices, 2022).", "limits": "There is no silicon channel, gate metal or fixed charge, and the layer was put at the interface by hand. The potentials have no explicit long-range electrostatics. PET-MAD's energies favour large dipoles more than r²SCAN's do, so it probably exaggerates differences between layers. The slab's free faces can set its gap. The melt's height is fixed by an assumed volume for each oxide, which the added thickness mostly repeats.", "note": "This is one small glass. Its step scatters from glass to glass by 0.6 to 1.2 V, depending on the layer, so only the mean of many is a prediction. A state's shares are as the DFT code divides it among the atoms, and another division would give other shares.", "zero_of_the_shifts": "The blank only adds HfO₂ to HfO₂, which should shift nothing, yet its vacuum step lies 0.26 ± 0.05 V from that of the stack with no layer, for an unknown cause. So the zero of these shifts is unsure by about that much, and those from the blank were mostly more negative than the measured ones.", "threshold_shift_of_all_cells_V": {"mean": 0.183, "standard_error": 0.08, "cells": 128, "mean_from_the_stack_with_no_layer": 0.448}, "r2SCAN": {"vacuum_step_hafnia_less_silica_eV": -1.899, "slab_gap_eV": 4.319, "highest_filled_state_shares": {"O": 0.95, "Si": 0.02, "Hf": 0.03, "Al": 0.01}, "lowest_empty_state_shares": {"O": 0.38, "Si": 0.0, "Hf": 0.61, "Al": 0.01}, "threshold_shift_V": 0.533, "largest_force_left_eV_per_angstrom": 0.084, "dopants": {"Al": {"effective_coordination_number": 3.96, "oxygen_bond_angstrom": 1.782, "share_of_its_oxygens_on_Si": 0.38, "share_of_its_oxygens_on_Hf": 0.62}}, "Si_O_Si_bridges": 42, "oxygens_on_one_Si": 12, "O_O_bonds": 0}, "structure_from_the_learned_potentials": {"cell_angstrom": [10.5, 10.5, 28.0], "elements": "O O O O O Si Si O Si Si Si Si O O O O O O Si O O O Si O Si Si O Si Si O O O O O O Si O O O O Si O O O O Si Si Si O O O Si Si Si O O O O O O O Si O O O Si O O Si Si O O Hf O O O Hf Hf O O O O Hf O O Hf O O Hf O Hf O O O Hf O O O O O Hf Hf O O O O O O O Hf O O O O O O O Hf Hf Hf Hf O O O O O Hf O O Hf Hf O O Hf Hf O O Hf Hf O Hf Hf O O O O Al Al Al O O O O O Al Al Al Al O O O O O Al", "tags": "00011101110100101100001110110011101000110001010010101100001001111000111112211211212111211122221112222112222221121112112221112222221211211211122111111111111111111111", "positions_angstrom": [[0.65, 7.372, 8.515], [7.923, 1.244, 8.743], [8.606, 9.774, 5.73], [0.729, 10.058, 14.922], [2.687, 0.888, 10.917], [7.631, 7.032, 9.888], [7.054, 9.508, 6.173], [6.304, 7.815, 10.417], [7.99, 2.836, 9.124], [7.231, 5.409, 12.393], [3.577, 5.791, 7.105], [4.744, 8.875, 13.929], [9.646, 9.429, 8.038], [1.666, 3.479, 5.178], [8.997, 7.871, 9.975], [0.365, 2.667, 7.276], [2.254, 2.656, 12.759], [1.852, 5.928, 10.965], [6.63, 6.561, 6.908], [2.725, 1.775, 6.8], [2.504, 6.864, 6.506], [7.392, 6.573, 8.353], [2.265, 10.25, 15.313], [0.258, 1.539, 10.971], [9.968, 2.854, 11.514], [6.426, 0.661, 8.481], [5.7, 0.544, 9.928], [0.898, 5.652, 12.237], [10.016, 9.482, 6.47], [9.395, 3.806, 5.406], [9.119, 3.223, 10.171], [0.156, 4.264, 11.856], [3.297, 9.409, 14.38], [0.58, 0.2, 6.287], [7.039, 1.178, 12.19], [1.262, 1.297, 7.29], [8.175, 3.65, 7.719], [7.003, 2.709, 5.479], [6.6, 2.957, 10.042], [4.3, 6.213, 10.577], [0.353, 3.848, 6.13], [1.536, 0.612, 8.718], [5.041, 6.431, 7.197], [4.715, 2.177, 11.82], [3.737, 4.37, 6.36], [5.214, 7.207, 11.456], [5.783, 1.675, 5.788], [3.136, 2.977, 5.794], [8.28, 6.037, 13.514], [4.432, 2.27, 5.061], [5.335, 7.727, 14.9], [7.929, 3.869, 6.132], [3.049, 5.269, 10.139], [1.242, 0.47, 10.287], [6.676, 9.743, 7.746], [6.801, 7.912, 6.003], [5.627, 1.62, 7.423], [6.175, 0.134, 5.347], [5.866, 6.243, 12.584], [0.434, 5.36, 6.746], [0.163, 8.031, 6.053], [10.27, 8.537, 9.254], [0.607, 9.454, 10.337], [6.961, 3.899, 12.716], [4.611, 8.424, 12.365], [0.928, 6.899, 6.959], [2.892, 5.455, 8.537], [7.207, 5.324, 6.021], [6.007, 1.753, 10.986], [3.14, 2.364, 11.473], [3.11, 3.657, 10.456], [7.806, 5.758, 10.907], [8.558, 5.47, 18.754], [1.523, 0.123, 20.926], [10.268, 8.228, 22.936], [10.075, 3.983, 18.893], [6.581, 8.228, 17.864], [3.271, 1.539, 21.409], [9.557, 9.872, 17.252], [6.882, 4.237, 18.665], [6.772, 0.169, 22.881], [10.238, 1.094, 19.28], [10.269, 6.788, 21.412], [4.634, 9.008, 18.353], [5.1, 1.649, 17.004], [1.654, 5.257, 15.622], [5.019, 7.902, 21.122], [1.349, 1.751, 17.416], [1.472, 0.12, 18.7], [2.71, 1.326, 15.235], [5.02, 9.376, 22.511], [8.531, 5.374, 20.926], [3.27, 0.17, 22.882], [8.517, 7.9, 21.124], [6.615, 3.38, 16.804], [4.62, 3.997, 17.601], [9.269, 2.398, 12.89], [6.766, 8.228, 22.939], [5.02, 2.654, 21.119], [6.771, 5.418, 22.881], [5.02, 4.125, 22.509], [10.164, 2.893, 17.2], [6.707, 10.107, 16.965], [10.273, 5.419, 22.886], [3.27, 5.42, 22.884], [3.271, 8.23, 22.937], [8.531, 0.122, 20.926], [1.522, 5.372, 20.927], [10.272, 0.168, 22.884], [8.595, 6.121, 15.578], [10.328, 6.432, 19.288], [8.52, 2.651, 21.124], [3.282, 6.442, 19.238], [8.095, 6.997, 17.286], [1.663, 5.424, 13.659], [1.519, 7.901, 21.125], [0.551, 3.33, 15.36], [3.09, 7.902, 17.758], [3.268, 6.79, 21.411], [6.768, 6.789, 21.412], [1.52, 9.375, 22.511], [3.115, 6.605, 16.058], [5.157, 6.778, 17.407], [1.849, 4.395, 17.711], [5.025, 0.126, 20.926], [10.272, 2.978, 22.933], [8.52, 9.374, 22.511], [6.768, 2.98, 22.935], [1.523, 2.651, 21.122], [1.522, 4.124, 22.511], [8.44, 0.325, 18.641], [3.272, 2.979, 22.936], [8.304, 0.067, 14.62], [5.13, 5.393, 18.891], [6.769, 1.541, 21.41], [7.052, 9.406, 19.295], [3.122, 3.748, 15.373], [8.524, 4.124, 22.511], [5.232, 0.402, 18.7], [6.779, 1.478, 19.3], [3.211, 2.608, 17.037], [10.272, 1.538, 21.409], [5.021, 5.375, 20.925], [6.774, 6.658, 19.353], [8.391, 1.928, 17.26], [3.309, 1.182, 19.095], [9.633, 9.627, 15.498], [7.632, 2.493, 13.39], [9.136, 7.634, 13.095], [8.582, 4.389, 16.74], [2.577, 9.823, 16.852], [5.878, 10.1, 14.079], [10.463, 6.056, 16.12], [6.867, 2.229, 14.99], [7.443, 10.143, 13.077], [1.973, 2.715, 14.414], [4.92, 6.251, 15.721], [1.022, 5.096, 19.139], [1.595, 8.663, 18.742], [0.014, 6.974, 12.366], [9.184, 8.023, 14.849], [6.288, 5.087, 15.677], [8.091, 8.776, 12.381], [6.758, 0.507, 15.47]]}, "structure_after_r2SCAN": {"cell_angstrom": [10.5, 10.5, 28.0], "elements": "O O O O O Si Si O Si Si Si Si O O O O O O Si O O O Si O Si Si O Si Si O O O O O O Si O O O O Si O O O O Si Si Si O O O Si Si Si O O O O O O O Si O O O Si O O Si Si O O Hf O O O Hf Hf O O O O Hf O O Hf O O Hf O Hf O O O Hf O O O O O Hf Hf O O O O O O O Hf O O O O O O O Hf Hf Hf Hf O O O O O Hf O O Hf Hf O O Hf Hf O O Hf Hf O Hf Hf O O O O Al Al Al O O O O O Al Al Al Al O O O O O Al", "tags": "00011101110100101100001110110011101000110001010010101100001001111000111112211211212111211122221112222112222221121112112221112222221211211211122111111111111111111111", "positions_angstrom": [[0.65, 7.372, 8.515], [7.923, 1.244, 8.743], [8.606, 9.774, 5.73], [0.666, 10.104, 14.911], [2.709, 0.83, 10.919], [7.625, 7.034, 9.877], [7.054, 9.508, 6.173], [6.274, 7.774, 10.397], [7.993, 2.836, 9.118], [7.265, 5.382, 12.361], [3.577, 5.791, 7.105], [4.66, 8.851, 13.853], [9.646, 9.429, 8.038], [1.666, 3.479, 5.178], [8.981, 7.888, 9.976], [0.365, 2.667, 7.276], [2.248, 2.68, 12.682], [1.841, 5.875, 10.912], [6.63, 6.561, 6.908], [2.725, 1.775, 6.8], [2.504, 6.864, 6.506], [7.392, 6.573, 8.353], [2.23, 10.201, 15.225], [0.308, 1.568, 10.932], [9.988, 2.851, 11.497], [6.426, 0.661, 8.481], [5.692, 0.543, 9.922], [0.893, 5.665, 12.192], [10.016, 9.482, 6.47], [9.395, 3.806, 5.406], [9.125, 3.214, 10.164], [0.104, 4.286, 11.882], [3.164, 9.294, 14.252], [0.58, 0.2, 6.287], [7.032, 1.155, 12.162], [1.262, 1.297, 7.29], [8.175, 3.65, 7.719], [7.003, 2.709, 5.479], [6.597, 2.96, 10.024], [4.321, 6.088, 10.606], [0.353, 3.848, 6.13], [1.536, 0.612, 8.718], [5.041, 6.431, 7.197], [4.717, 2.182, 11.804], [3.737, 4.37, 6.36], [5.211, 7.133, 11.44], [5.783, 1.675, 5.788], [3.136, 2.977, 5.794], [8.326, 6.016, 13.46], [4.432, 2.27, 5.061], [5.329, 7.762, 14.844], [7.929, 3.869, 6.132], [3.05, 5.207, 10.117], [1.256, 0.452, 10.282], [6.676, 9.743, 7.746], [6.801, 7.912, 6.003], [5.627, 1.62, 7.423], [6.175, 0.134, 5.347], [5.896, 6.207, 12.587], [0.434, 5.36, 6.746], [0.163, 8.031, 6.053], [10.265, 8.534, 9.25], [0.599, 9.449, 10.338], [7.034, 3.861, 12.65], [4.564, 8.352, 12.307], [0.928, 6.899, 6.959], [2.892, 5.455, 8.537], [7.207, 5.324, 6.021], [6.008, 1.755, 10.969], [3.148, 2.331, 11.421], [3.099, 3.588, 10.369], [7.818, 5.753, 10.877], [8.677, 5.448, 18.645], [1.643, 0.083, 20.821], [10.387, 8.188, 22.831], [10.188, 3.953, 18.816], [6.678, 8.179, 17.78], [3.39, 1.5, 21.304], [9.494, 9.763, 17.175], [7.012, 4.229, 18.574], [6.892, 0.13, 22.776], [10.358, 1.047, 19.166], [10.388, 6.748, 21.307], [4.705, 8.919, 18.305], [5.218, 1.494, 16.731], [1.758, 5.217, 15.53], [5.139, 7.863, 21.017], [1.465, 1.703, 17.313], [1.61, 0.085, 18.613], [2.75, 1.25, 15.108], [5.14, 9.336, 22.406], [8.651, 5.335, 20.821], [3.39, 0.131, 22.777], [8.636, 7.861, 21.019], [6.759, 3.366, 16.703], [4.762, 3.837, 17.57], [9.319, 2.332, 12.868], [6.886, 8.189, 22.834], [5.139, 2.614, 21.014], [6.891, 5.379, 22.776], [5.14, 4.086, 22.404], [10.283, 2.858, 17.128], [6.694, 10.032, 16.887], [10.392, 5.38, 22.781], [3.39, 5.381, 22.779], [3.39, 8.191, 22.832], [8.651, 0.083, 20.821], [1.642, 5.333, 20.822], [10.392, 0.129, 22.779], [8.748, 6.108, 15.498], [10.453, 6.402, 19.188], [8.64, 2.612, 21.019], [3.388, 6.388, 19.138], [8.191, 6.954, 17.191], [1.708, 5.458, 13.592], [1.639, 7.861, 21.02], [0.63, 3.309, 15.284], [3.176, 7.85, 17.669], [3.388, 6.751, 21.306], [6.887, 6.75, 21.307], [1.64, 9.336, 22.406], [3.221, 6.537, 15.985], [5.269, 6.712, 17.311], [1.959, 4.337, 17.622], [5.144, 0.087, 20.821], [10.392, 2.939, 22.828], [8.64, 9.335, 22.406], [6.888, 2.94, 22.83], [1.642, 2.612, 21.017], [1.642, 4.085, 22.406], [8.542, 0.3, 18.558], [3.392, 2.939, 22.83], [8.151, 0.026, 14.617], [5.245, 5.331, 18.785], [6.889, 1.502, 21.305], [7.113, 9.393, 19.214], [3.199, 3.677, 15.28], [8.643, 4.085, 22.406], [5.358, 0.31, 18.585], [6.854, 1.456, 19.177], [3.326, 2.526, 16.911], [10.391, 1.498, 21.304], [5.141, 5.336, 20.82], [6.878, 6.626, 19.261], [8.51, 1.904, 17.186], [3.445, 1.14, 18.965], [9.543, 9.645, 15.417], [7.678, 2.447, 13.334], [9.119, 7.636, 13.015], [8.7, 4.361, 16.649], [2.645, 9.776, 16.744], [5.719, 10.138, 14.005], [10.595, 6.042, 16.082], [6.914, 2.246, 14.921], [7.333, 10.111, 13.078], [2.016, 2.656, 14.337], [5.02, 6.238, 15.612], [1.139, 5.058, 19.036], [1.7, 8.636, 18.661], [0.026, 7.0, 12.311], [9.225, 8.013, 14.77], [6.363, 5.058, 15.597], [7.998, 8.747, 12.381], [6.52, 0.564, 15.468]]}, "run_times": ["melt and quench of 2 cells with the learned potential PET-MAD, 64 runs (164 atoms): 2,243 to 5,578 s each on 4 vCPUs (AMD EPYC, Intel Xeon).", "r²SCAN relaxation, 128 runs (164 atoms): 92 to 671 s each on 16 vCPUs (AMD EPYC, Intel Xeon).", "HSE06 single point, 4 runs (164 atoms): 344 to 856 s each on 16 vCPUs (AMD EPYC, Intel Xeon)."]}